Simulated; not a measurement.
{"formula": "Y4Se3S", "space_group": "Pm-3m", "property": "relaxed structure and formation energy", "method": {"name": "r²SCAN", "program": "dft", "known_error": "On compounds other than oxides and halides in our tests, it missed measured formation enthalpies by 0.06 eV per atom and volumes by 1.6% on average. Its competing phases and elements may have used any of our builds. Put on one zero, their energies agreed within 0.13 meV per atom in nine of ten, but about one magnetic run in fifty ended in another state."}, "notes": ["A learned potential took the relaxation's first steps, and DFT finished it. No distortion of lower symmetry was looked for, except any that an order of spins or orbitals brings, so the crystal may be unstable against one.", "The hull is built from a list of measured and predicted phases of these elements, in the same method. Most of those were relaxed by a learned potential and then loosely by DFT, which in a few left the potential's cell as it was.", "In our tests the cohesive energies of 22 transition metals missed by 0.4 eV per atom on average, and a compound carries its elements' errors in proportion.", "The states at the Fermi level are averaged over about 0.1 eV.", "A label such as Y1 counts that element's sites, in the structure's order.", "The formation energy is relative to hcp Y (ferromagnetic in r²SCAN, unlike the real metal; the moments lower that metal by about 40 meV per Y atom), trigonal Se and orthorhombic S₈."], "structure": {"cell": {"a": 5.705}, "sites": [["Y", "1a", 0, 0, 0], ["Y", "3c", 0, 0.5, 0.5], ["Se", "3d", 0.5, 0, 0], ["S", "1b", 0.5, 0.5, 0.5]], "relaxed_in": "r²SCAN", "before_relaxation": {"source": "a calculated one from the Alexandria database", "space_group": "Pm-3m", "cell": {"a": 5.728}, "sites": [["Y", "1a", 0, 0, 0], ["Y", "3c", 0, 0.5, 0.5], ["Se", "3d", 0.5, 0, 0], ["S", "1b", 0.5, 0.5, 0.5]]}}, "values": {"formation_energy_eV_per_atom": -2.053, "energy_above_hull_meV_per_atom": 31, "cohesive_energy_eV_per_atom": 5.43, "band_gap_eV": 0.0, "states_at_fermi_level_per_eV_per_atom": 0.49, "unenhanced_sommerfeld_coefficient_mJ_per_K2_per_mol_of_atoms": 1.15, "density_g_per_cm3": 5.58, "volume_Å3_per_atom": 23.22, "magnetic_order": "none", "dimensions_of_bonding": 3, "is_polar": false, "nearest_neighbours_Å": {"Y–S": 2.85, "Y–Se": 2.85}, "neighbours": {"Y1": "6 Se at 2.85 Å [YSe₆ octahedron]", "Y2": "4 Se at 2.85 Å and 2 S at 2.85 Å [YSe₄S₂ octahedron]", "Se": "6 Y at 2.85 Å", "S": "6 Y at 2.85 Å"}, "lowest_mixture_of_other_formulas": [{"formula": "Y6Se5S", "space_group": "C2/m", "share_of_atoms": 0.75, "formation_energy_eV_per_atom": -2.061, "structure_is_from": "Alexandria"}, {"formula": "Y2SeS", "space_group": "R-3m", "share_of_atoms": 0.25, "formation_energy_eV_per_atom": -2.153, "structure_is_from": "Alexandria"}], "energy_above_that_mixture_meV_per_atom": 31}, "notes_on_the_results": {"notes": ["Through its 6 Se, Y1 shares edges with 12 Y, and corners with 6 Y (Y–Se–Y 180°). Through its 4 Se and 2 S, Y2 shares edges with 12 Y, and corners with 6 Y (Y–S/Se–Y 180°).", "Another structure of this formula, one from Alexandria in space group Cmmm, lies 26 meV per atom below the crystal. That structure has a formation energy of −2.079 eV per atom and 23.3 Å³ per atom, and is listed with 8 atoms in its primitive cell. On its own mesh of k-points, that structure's gap is zero in r²SCAN.", "No lower state came from starting with parallel or opposed spins."]}, "run_times": {"relaxation_and_ground_state": ["The learned potential PET-MAD, first guess at the structure, which DFT may not use (8 atoms): 9 s on 4 vCPUs (AMD EPYC).", "r²SCAN single point, 9 runs (8 atoms): from 5 s (256 k-points, light settings) to 16 s (256 k-points, spin-polarised, light settings) on 4 vCPUs (AMD EPYC), summing to 89 s.", "r²SCAN single point, 2 runs (16 atoms, 128 k-points, spin-polarised, light settings): 6 to 10 s each on 16 vCPUs (AMD EPYC).", "r²SCAN relaxation (8 atoms, 256 k-points, 4 steps): 9 s on 4 vCPUs (AMD EPYC).", "r²SCAN single point with band energies (8 atoms, 256 k-points, bands at 55 k-points): 13 s on 4 vCPUs (AMD EPYC).", "Together these used 12 vCPU-minutes."]}}